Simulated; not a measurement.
{"formula": "Rh2Pt9Cu", "space_group": "P4/mmm", "property": "altermagnetism and spin splitting", "method": {"name": "r²SCAN", "program": "dft", "known_error": "Its classing of a given order agreed with a second analysis for all 137 antiferromagnets in our tests, so it is as sure as the calculated order and structure."}, "notes": ["In the calculated order, spins are opposed in all of the Rh–Rh pairs at 3.87 Å and in none at 3.89 Å. The real crystal's pattern can be another.", "The values leave out spin–orbit coupling.", "The remaining notes are on the crystal's structure and ground state.", "The magnetic orders were compared without spin–orbit coupling, which is strong on Rh, and can change which is lowest."], "caution": "The crystal's structure or ground state is in some doubt; see the notes after the results.", "values": {"is_altermagnet": false, "largest_spin_moment_within_a_sphere_μB": 0.61}, "structure": {"cell": {"a": 3.891, "c": 11.7}, "sites": [["Rh", "2g", 0, 0, 0.3347], ["Pt", "1c", 0.5, 0.5, 0], ["Pt", "2e", 0, 0.5, 0.5], ["Pt", "2h", 0.5, 0.5, 0.3297], ["Pt", "4i", 0, 0.5, 0.1632], ["Cu", "1a", 0, 0, 0]], "relaxed_in": "r²SCAN", "starting_structure": "a calculated one from the Alexandria database"}, "ground_state": {"method": "r²SCAN", "program": "dft", "energy_above_hull_meV_per_atom": 12, "magnetic_order": "antiferromagnetic"}, "notes_on_the_results": {"notes": ["It isn't an altermagnet, since an inversion takes one spin's atoms to the other's, which makes the two spins' bands the same at every k-point. None of the orders that were searched is one.", "The remaining notes are on the crystal's structure and ground state.", "DFT often gives a metal weak moments that the real one lacks, so this one's may not be real.", "Spin–orbit coupling takes the ground state's largest spin moment from 0.61 to 0.16 μB."]}}